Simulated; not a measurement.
{"formula": "Eu2W3O12", "space_group": "C2/c", "property": "relaxed structure and ground state", "method": {"name": "PBE0", "program": "dft", "in_general": "The crystal is relaxed with density functional theory in a plane-wave PAW code, using PBE0, a hybrid functional with a quarter of exact exchange, with spin. DFT starts from a learned potential's guess (PET-MAD or PET-OMat) where that lies near the starting structure, and from the starting structure too where the guess goes far. A few collinear magnetic orders are tried wherever a moment survives, and the relaxation keeps the starting symmetry unless such an order lowers it. All this is at 0 K, for perfectly ordered crystals, without zero-point energy, spin–orbit coupling, a Hubbard U or long-range dispersion forces. Here r²SCAN relaxes each crystal first and searches its magnetic orders. PBE0 then relaxes it again on a coarser k-mesh, and its energy is corrected to the usual mesh by the change that r²SCAN shows between the two. In HSE06, where we tested it, that leaves an error of about 2 meV per atom in an insulator, and up to 20 in a metal. Where both functionals give a crystal no moments and a gap of over 0.15 eV, and r²SCAN shows that the coarser mesh displaces its structure, that is corrected in the same way."}, "notes": ["Eu's 4f electrons are in the valence. Functionals often place such levels poorly, and we haven't tested PBE0 on them."], "caution": "Some of these results are doubtful; see the notes after them.", "structure": {"cell": {"a": 7.714, "b": 11.497, "c": 11.471, "beta": 109.51}, "sites": [["Eu", "8f", 0.1639, 0.1226, 0.0927], ["W", "4e", 0, 0.8676, 0.25], ["W", "8f", 0.1446, 0.3941, 0.5505], ["O", "8f", 0.0545, 0.2842, 0.4434], ["O", "8f", 0.0617, 0.4629, 0.9253], ["O", "8f", 0.1273, 0.21, 0.8889], ["O", "8f", 0.1376, 0.0486, 0.4589], ["O", "8f", 0.1632, 0.0437, 0.7184], ["O", "8f", 0.2229, 0.3249, 0.6972]], "relaxed_in": "PBE0", "starting_structure": "a measured one from the Crystallography Open Database", "before_relaxation": {"space_group": "C2/c", "cell": {"a": 7.676, "b": 11.463, "c": 11.396, "beta": 109.63}, "sites": [["Eu", "8f", 0.1662, 0.1232, 0.0934], ["W", "4e", 0, 0.8682, 0.25], ["W", "8f", 0.1452, 0.3935, 0.5507], ["O", "8f", 0.052, 0.286, 0.442], ["O", "8f", 0.053, 0.459, 0.923], ["O", "8f", 0.132, 0.208, 0.888], ["O", "8f", 0.141, 0.05, 0.462], ["O", "8f", 0.161, 0.045, 0.721], ["O", "8f", 0.222, 0.32, 0.695]]}}, "values": {"volume_Å3_per_atom": 14.1, "density_g_per_cm3": 7.25, "formation_energy_eV_per_atom": -2.486, "band_gap_eV": 4.09, "least_direct_gap_eV": 4.1, "magnetic_order": "ferromagnetic", "net_spin_moment_μB_per_formula_unit": 12.0, "largest_atomic_spin_moment_μB": 5.9}, "measured": ["Measured at an unlisted temperature: a = 7.676 Å, b = 11.463 Å, c = 11.396 Å and β = 109.63° (Templeton and Zalkin, Acta Crystallographica 16, 762, 1963; COD 2310499). The relaxed volume is 1.5% larger. In the measured cell, the relaxed fractional coordinates put every atom within 0.08 Å of its measured place."], "notes_on_the_results": {"notes": ["Relaxed Eu₂W₃O₁₂: space group C2/c, 34 atoms in the primitive cell, 14.10 Å³ per atom, 7.25 g/cm³", "Neighbours: Eu has 8 O at 2.35 to 2.47 Å. W1 has 4 O (2 at 1.75 and 2 at 1.80 Å) [WO₄ tetrahedron, angles 105 to 121°]. W2 has 5 O (4 at 1.74 to 1.88 and 1 at 2.14 Å) [distorted WO₅ square pyramid]. O1, O5 and O6 have 1 W at 1.74 to 1.78 Å and 1 Eu at 2.35 to 2.45 Å. O2 has 2 W at 1.88 and 2.14 Å (108° apart) and 1 Eu at 2.40 Å. O3 and O4 have 1 W at 1.80 to 1.84 Å and 2 Eu at 2.36 to 2.47 Å. The shortest W–W distance is 3.24 Å, Eu–W 3.66 Å and Eu–Eu 3.91 Å.", "Formation energy: −2.486 eV per atom, from distorted bcc Eu (space group Cmme, antiferromagnetic in the lowest state that our search found in PBE0), bcc W (space group Im-3m) and O₂ molecules.", "A moment of about 6 μB marks Eu as trivalent, or nearly so. The real trivalent ion has no moment in its ground state, since its orbital moment, which is left out here, cancels its spin. Functionals also tend to put its one empty majority-spin 4f level too low, which can make a gap far too narrow.", "Magnetism: ferromagnetic, with a net moment of 12.00 μB per formula unit (μ₀M = 0.583 T). The moments within atomic spheres, whose radii are about 0.4 of each atom's shortest bond and so grow with it, are Eu 5.90 μB. r²SCAN searched the magnetic orders from ten collinear starts, and its best with opposed spins was then relaxed in PBE0, as were parallel spins. In PBE0 it lies 0.1 meV per Eu below them, which is too little to rank them. In r²SCAN itself, the best order with opposed spins lies 0.3 meV per Eu above parallel spins.", "r²SCAN had relaxed the crystal to 13.98 Å³ per atom.", "Band gap (PBE0): 4.09 eV, indirect, from a point near k = (0.69, 0.02, −0.1) to a point near k = (0.33, 0.33, −0.5). Both edges belong to the majority spin. The least direct gap within one spin is 4.10 eV, at a point near k = (0.67, 0, 0). On this structure r²SCAN's gap is 0.60 eV, from a point near k = (0.69, 0.02, −0.1) to a point near k = (0.43, 0, −0.5), and its least direct gap within one spin is 0.61 eV. Here k is in the reciprocal axes of the conventional cell."], "on_the_method": {"caveats": ["A moment of about 6 μB marks Eu as trivalent, or nearly so. The real trivalent ion has no moment in its ground state, since its orbital moment, which is left out here, cancels its spin. Functionals also tend to put its one empty majority-spin 4f level too low, which can make a gap far too narrow."]}}, "run_times": {"this_calculation": ["The learned potential PET-OMat, first guess at the structure, which DFT may not use (34 atoms): 14 s on 4 vCPUs (Intel Xeon).", "r²SCAN single point, 20 runs (spin-polarised): from 39 s (34 atoms, 30 k-points, light settings) to 5.3 min (34 atoms, 96 k-points) on 16 vCPUs, summing to 42 min.", "r²SCAN single point (34 atoms, 8 k-points, spin-polarised): 2.4 min on 4 vCPUs (Intel Xeon).", "r²SCAN relaxation (34 atoms, 45 k-points, spin-polarised, 10 steps): 7.8 min on 16 vCPUs (AMD EPYC).", "PBE0 single point, 3 runs (34 atoms, spin-polarised): from 10 min (8 k-points) to 36 min (18 k-points) on 16 vCPUs, summing to 78 min.", "PBE0 single point, 2 runs (68 atoms, 4 k-points, spin-polarised): 35 to 78 min each on 32 vCPUs (Intel Xeon).", "PBEsol+U single point, 4 runs (spin-polarised): from 21 s (34 atoms, 9 k-points) to 84 s (68 atoms, 4 k-points) on 4 vCPUs (AMD EPYC), summing to 3.5 min.", "PBEsol+U search for the lowest filling of the orbitals (34 atoms, 9 k-points, spin-polarised, light settings): 2.4 min on 4 vCPUs (AMD EPYC).", "PBEsol+U search for the lowest filling of the orbitals (68 atoms, 4 k-points, spin-polarised, light settings): 6.1 min on 16 vCPUs (Intel Xeon).", "PBE0 relaxation (68 atoms, 4 k-points, spin-polarised, 8 steps): 3.7 h on 32 vCPUs (Intel Xeon).", "PBE0 relaxation (34 atoms, 8 k-points, spin-polarised, 9 steps): 3.4 h on 16 vCPUs (Intel Xeon).", "r²SCAN single point with band energies, 3 runs (34 atoms, 96 k-points, spin-polarised): from 2.2 min (bands at 15 k-points) to 3.7 min (bands at 118 k-points) on 16 vCPUs (AMD EPYC), summing to 8.3 min.", "PBE0 single point with band energies (34 atoms, 18 k-points, bands at 4 k-points, spin-polarised): 18 min on 16 vCPUs (AMD EPYC).", "Together these used 275 vCPU-hours."]}}